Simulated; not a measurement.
{"material": "Au(111) on Co-ended CoSi(111) (FeSi structure)", "family": "metal films on silicides and a germanide", "design": {"metal": "Au(111)", "substrate": "CoSi(111):Co"}, "interface": "Au(111) on Co-ended CoSi(111) (FeSi structure)", "metal_structure": "fcc", "model": "A clean film on a clean face, at 0 K. It is strained to a common cell with at least six of its atoms to a layer, and never to a smaller one or a multiple of that, even where the two lattices match, so it usually meets the face at many different sites. The work of adhesion is the work to part them, or twice the metal's surface energy if that is less. The contact angle follows from it by the Young–Dupré equation.", "method": "r²SCAN+rVV10 with PAW at 450 eV, in the DFT code. The learned potential PET-MAD searched for the face's reconstruction and the film's placing, and DFT relaxed the lowest that it found, with the ceramic's lower half held and the film's outer layers rigid. There is no dipole correction. Each material's crystal and surface energy, and an insulator's band edges, were calculated once beforehand, and aren't among this design's timed runs.", "check_against_measurements": {"summary": "No measurement of wetting was found for these crystals, so the values are unchecked. On insulating oxides and halides, the same method's changes were 0.73 J/m² off, against 0.84 for predicting none.", "properties": {}}, "warnings": ["This face's ending names its highest atoms, or an ionic crystal's highest cation, which needn't make up its whole outer plane."], "caution": "Some of these results are doubtful; see the notes after them.", "work_of_adhesion_J_per_m2": 2.45, "work_to_part_J_per_m2": 2.53, "work_to_part_before_sides_relax_J_per_m2": 2.89, "work_to_part_by_PET_MAD_J_per_m2": 1.92, "given_back_as_sides_relax_J_per_m2": {"film": 0.3, "ceramic": 0.05}, "contact_angle_degrees": 0, "metal_surface_energy_J_per_m2": 1.22, "ceramic_surface_energy_mean_of_both_faces_J_per_m2": 2.83, "first_layer_above_highest_ceramic_atom_angstrom": 1.61, "first_layer_to_nearest_ceramic_atom": {"Au–Co": {"least_angstrom": 2.52, "mean_angstrom": 2.67, "film_atoms": 13, "film_atoms_near_the_least": 13, "near_means_within_angstrom": 0.35}, "Au–Si": {"least_angstrom": 2.44, "mean_angstrom": 2.58, "film_atoms": 13, "film_atoms_near_the_least": 9, "near_means_within_angstrom": 0.35}}, "in_the_top_angstrom_of_a_cell_of_the_bare_face": "1 Co and 3 Si", "area_angstrom2": 99.5, "film_principal_strains": [0.0253, 0.0253], "angle_as_laid_between_film_shortest_in_plane_bond_and_face_shortest_repeat_degrees": 16.1, "k_mesh": [3, 3, 1], "crystals": ["CoSi is indexed in P213, with a = 4.376 Å, as DFT relaxed it. It started from the Crystallography Open Database's entry 1010036, which PET-MAD relaxed first."], "structure_relaxed_by_PET_MAD": {"cell_angstrom": [[-9.282, -5.359, 0.0], [0.0, -10.718, 0.0], [0.0, 0.0, 29.555]], "elements": ["Co", "Co", "Co", "Si", "Si", "Si", "Si", "Si", "Si", "Si", "Si", "Si", "Co", "Co", "Co", "Co", "Co", "Co", "Co", "Co", "Co", "Si", "Si", "Si", "Co", "Co", "Co", "Si", "Si", "Si", "Si", "Si", "Si", "Si", "Si", "Si", "Co", "Co", "Co", "Co", "Co", "Co", "Co", "Co", "Co", "Si", "Si", "Si", "Co", "Co", "Co", "Si", "Si", "Si", "Si", "Si", "Si", "Si", "Si", "Si", "Co", "Co", "Co", "Co", "Co", "Co", "Co", "Co", "Co", "Si", "Si", "Si", "Co", "Co", "Co", "Si", "Si", "Si", "Si", "Si", "Si", "Si", "Si", "Si", "Co", "Co", "Co", "Co", "Co", "Co", "Co", "Co", "Co", "Si", "Si", "Si", "Au", "Au", "Au", "Au", "Au", "Au", "Au", "Au", "Au", "Au", "Au", "Au", "Au", "Au", "Au", "Au", "Au", "Au", "Au", "Au", "Au", "Au", "Au", "Au", "Au", "Au", "Au", "Au", "Au", "Au", "Au", "Au", "Au", "Au", "Au", "Au", "Au", "Au", "Au", "Au", "Au", "Au", "Au", "Au", "Au", "Au", "Au", "Au", "Au", "Au", "Au", "Au"], "positions_angstrom": [[0.033, -3.56, 15.19], [-6.221, -14.277, 15.187], [-3.086, -8.968, 15.195], [-2.457, -11.002, 14.57], [-8.632, -11.003, 14.663], [-5.576, -5.63, 14.616], [-2.082, -3.077, 14.618], [-8.297, -13.811, 14.571], [-5.202, -8.464, 14.675], [-4.721, -12.702, 14.668], [-1.612, -7.379, 14.625], [-7.802, -7.356, 14.567], [-0.668, -1.409, 13.798], [-6.868, -12.128, 13.842], [-3.774, -6.772, 13.832], [-7.06, -9.428, 13.847], [-3.971, -4.065, 13.828], [-0.881, -9.436, 13.789], [-1.529, -5.252, 13.828], [-7.726, -5.242, 13.792], [-4.625, -10.611, 13.85], [-0.002, -3.576, 13.007], [-6.184, -14.295, 13.004], [-3.09, -8.927, 13.008], [-3.096, -12.512, 12.813], [0.0, -7.142, 12.81], [-6.179, -7.151, 12.811], [-2.508, -3.91, 12.096], [-8.696, -14.627, 12.08], [-5.6, -9.274, 12.112], [-5.226, -11.948, 12.11], [-2.127, -6.592, 12.095], [-8.313, -6.593, 12.08], [-1.547, -10.941, 12.083], [-7.731, -10.937, 12.111], [-4.64, -5.582, 12.097], [-0.648, -4.993, 11.316], [-6.83, -4.993, 11.297], [-3.745, -10.351, 11.315], [-0.905, -2.306, 11.299], [-7.088, -13.016, 11.312], [-3.997, -7.66, 11.317], [-7.725, -8.791, 11.314], [-4.632, -3.429, 11.316], [-1.542, -8.782, 11.298], [-3.095, -1.784, 10.49], [0.004, -7.143, 10.489], [-6.186, -7.148, 10.49], [-6.188, -10.718, 10.261], [-3.094, -5.359, 10.261], [0.0, 0.0, 10.261], [-8.698, -7.464, 9.543], [-5.604, -12.823, 9.543], [-2.51, -7.464, 9.543], [-8.303, -10.171, 9.544], [-5.209, -4.812, 9.544], [-2.115, -10.171, 9.544], [-1.563, -3.802, 9.543], [-7.751, -14.52, 9.543], [-4.657, -9.161, 9.543], [-3.764, -3.172, 8.772], [-0.67, -8.531, 8.772], [-6.858, -8.531, 8.772], [-3.959, -11.231, 8.772], [-0.865, -5.872, 8.772], [-7.053, -5.872, 8.772], [-1.558, -1.675, 8.772], [-7.746, -12.393, 8.772], [-4.652, -7.034, 8.772], [-6.188, -10.718, 8.02], [-3.094, -5.359, 8.02], [-9.282, -5.359, 8.02], [-9.282, -8.932, 7.8], [-6.188, -3.573, 7.8], [-3.094, -8.932, 7.8], [-2.543, -11.051, 6.868], [-8.731, -11.051, 6.868], [-5.637, -5.692, 6.868], [-2.11, -2.99, 6.869], [-8.298, -13.708, 6.869], [-5.204, -8.349, 6.869], [-4.628, -12.755, 6.868], [-1.534, -7.396, 6.868], [-7.722, -7.396, 6.868], [-0.607, -1.396, 6.369], [-6.795, -12.114, 6.369], [-3.701, -6.755, 6.369], [-7.093, -9.494, 6.369], [-3.999, -4.135, 6.369], [-0.905, -9.494, 6.369], [-1.581, -5.187, 6.368], [-7.769, -5.187, 6.368], [-4.675, -10.546, 6.368], [-9.282, -8.932, 5.5], [-6.188, -3.573, 5.5], [-3.093, -8.932, 5.5], [-13.781, -16.082, 16.656], [-16.292, -17.512, 16.64], [-8.468, -14.577, 16.901], [-15.182, -21.358, 17.043], [-10.947, -16.132, 16.875], [-8.41, -17.5, 16.866], [-13.907, -13.138, 17.018], [-13.722, -18.873, 17.016], [-10.918, -19.07, 17.044], [-7.001, -9.245, 16.651], [-12.371, -21.438, 16.004], [-9.458, -10.846, 17.019], [-11.026, -13.182, 17.058], [-14.94, -14.487, 19.267], [-7.729, -11.111, 19.262], [-9.756, -13.128, 19.405], [-6.996, -14.065, 19.279], [-12.068, -15.162, 19.28], [-9.222, -16.08, 19.268], [-15.668, -22.434, 19.422], [-14.253, -17.271, 19.276], [-11.484, -18.014, 19.418], [-8.565, -18.998, 19.269], [-13.527, -20.3, 19.352], [-10.71, -10.214, 19.366], [-12.679, -12.34, 19.357], [-6.825, -7.833, 21.688], [-8.967, -9.894, 21.688], [-11.109, -11.956, 21.688], [-8.253, -12.78, 21.688], [-13.251, -14.017, 21.688], [-10.395, -14.841, 21.688], [-7.539, -15.666, 21.688], [-15.393, -16.078, 21.688], [-12.537, -16.902, 21.688], [-9.681, -17.727, 21.688], [-14.679, -18.964, 21.688], [-11.823, -19.788, 21.688], [-13.965, -21.849, 21.688], [-13.727, -15.666, 24.055], [-15.869, -17.727, 24.055], [-8.729, -14.429, 24.055], [-15.155, -20.613, 24.055], [-10.871, -16.49, 24.055], [-8.015, -17.315, 24.055], [-14.441, -12.78, 24.055], [-13.013, -18.551, 24.055], [-10.157, -19.376, 24.055], [-7.301, -9.482, 24.055], [-12.299, -21.437, 24.055], [-9.443, -11.543, 24.055], [-11.585, -13.605, 24.055]]}, "structure_relaxed_by_DFT": {"cell_angstrom": [[-9.282, -5.359, 0.0], [0.0, -10.718, 0.0], [0.0, 0.0, 29.555]], "elements": ["Co", "Co", "Co", "Si", "Si", "Si", "Si", "Si", "Si", "Si", "Si", "Si", "Co", "Co", "Co", "Co", "Co", "Co", "Co", "Co", "Co", "Si", "Si", "Si", "Co", "Co", "Co", "Si", "Si", "Si", "Si", "Si", "Si", "Si", "Si", "Si", "Co", "Co", "Co", "Co", "Co", "Co", "Co", "Co", "Co", "Si", "Si", "Si", "Co", "Co", "Co", "Si", "Si", "Si", "Si", "Si", "Si", "Si", "Si", "Si", "Co", "Co", "Co", "Co", "Co", "Co", "Co", "Co", "Co", "Si", "Si", "Si", "Co", "Co", "Co", "Si", "Si", "Si", "Si", "Si", "Si", "Si", "Si", "Si", "Co", "Co", "Co", "Co", "Co", "Co", "Co", "Co", "Co", "Si", "Si", "Si", "Au", "Au", "Au", "Au", "Au", "Au", "Au", "Au", "Au", "Au", "Au", "Au", "Au", "Au", "Au", "Au", "Au", "Au", "Au", "Au", "Au", "Au", "Au", "Au", "Au", "Au", "Au", "Au", "Au", "Au", "Au", "Au", "Au", "Au", "Au", "Au", "Au", "Au", "Au", "Au", "Au", "Au", "Au", "Au", "Au", "Au", "Au", "Au", "Au", "Au", "Au", "Au"], "positions_angstrom": [[0.057, -3.56, 15.186], [-6.23, -14.254, 15.18], [-3.1, -8.984, 15.19], [-2.481, -11.005, 14.542], [-8.614, -10.995, 14.63], [-5.572, -5.609, 14.6], [-2.067, -3.09, 14.596], [-8.29, -13.787, 14.542], [-5.208, -8.482, 14.642], [-4.736, -12.686, 14.633], [-1.635, -7.382, 14.603], [-7.788, -7.37, 14.536], [-0.664, -1.41, 13.816], [-6.857, -12.123, 13.83], [-3.777, -6.784, 13.834], [-7.064, -9.438, 13.832], [-3.983, -4.055, 13.83], [-0.888, -9.437, 13.808], [-1.516, -5.242, 13.828], [-7.727, -5.232, 13.811], [-4.634, -10.599, 13.836], [-0.002, -3.577, 12.993], [-6.183, -14.293, 12.99], [-3.093, -8.927, 12.995], [-3.096, -12.51, 12.821], [-0.002, -7.14, 12.82], [-6.179, -7.147, 12.822], [-2.512, -3.912, 12.086], [-8.705, -14.632, 12.075], [-5.606, -9.274, 12.087], [-5.226, -11.942, 12.087], [-2.13, -6.587, 12.087], [-8.317, -6.581, 12.076], [-1.539, -10.943, 12.078], [-7.727, -10.938, 12.085], [-4.636, -5.58, 12.089], [-0.645, -4.998, 11.308], [-6.828, -4.996, 11.296], [-3.736, -10.354, 11.305], [-0.91, -2.306, 11.297], [-7.098, -13.023, 11.303], [-4.004, -7.66, 11.31], [-7.727, -8.777, 11.304], [-4.63, -3.42, 11.308], [-1.541, -8.776, 11.296], [-3.093, -1.786, 10.497], [0.001, -7.146, 10.497], [-6.187, -7.146, 10.498], [-6.188, -10.718, 10.261], [-3.094, -5.359, 10.261], [0.0, 0.0, 10.261], [-8.698, -7.464, 9.543], [-5.604, -12.823, 9.543], [-2.51, -7.464, 9.543], [-8.303, -10.171, 9.544], [-5.209, -4.812, 9.544], [-2.115, -10.171, 9.544], [-1.563, -3.802, 9.543], [-7.751, -14.52, 9.543], [-4.657, -9.161, 9.543], [-3.764, -3.172, 8.772], [-0.67, -8.531, 8.772], [-6.858, -8.531, 8.772], [-3.959, -11.231, 8.772], [-0.865, -5.872, 8.772], [-7.053, -5.872, 8.772], [-1.558, -1.675, 8.772], [-7.746, -12.393, 8.772], [-4.652, -7.034, 8.772], [-6.188, -10.718, 8.02], [-3.094, -5.359, 8.02], [-9.282, -5.359, 8.02], [-9.282, -8.932, 7.8], [-6.188, -3.573, 7.8], [-3.094, -8.932, 7.8], [-2.543, -11.051, 6.868], [-8.731, -11.051, 6.868], [-5.637, -5.692, 6.868], [-2.11, -2.99, 6.869], [-8.298, -13.708, 6.869], [-5.204, -8.349, 6.869], [-4.628, -12.755, 6.868], [-1.534, -7.396, 6.868], [-7.722, -7.396, 6.868], [-0.607, -1.396, 6.369], [-6.795, -12.114, 6.369], [-3.701, -6.755, 6.369], [-7.093, -9.494, 6.369], [-3.999, -4.135, 6.369], [-0.905, -9.494, 6.369], [-1.581, -5.187, 6.368], [-7.769, -5.187, 6.368], [-4.675, -10.546, 6.368], [-9.282, -8.932, 5.5], [-6.188, -3.573, 5.5], [-3.093, -8.932, 5.5], [-13.792, -16.041, 16.689], [-16.265, -17.519, 16.664], [-8.499, -14.57, 16.845], [-15.208, -21.32, 17.014], [-10.946, -16.172, 16.832], [-8.381, -17.483, 16.821], [-13.935, -13.082, 16.935], [-13.662, -18.867, 16.932], [-10.874, -19.066, 17.011], [-7.024, -9.27, 16.675], [-12.368, -21.438, 15.996], [-9.494, -10.901, 16.934], [-11.037, -13.231, 17.022], [-14.9, -14.502, 19.17], [-7.752, -11.072, 19.169], [-9.731, -13.125, 19.313], [-6.99, -14.074, 19.173], [-12.074, -15.15, 19.184], [-9.223, -16.082, 19.198], [-15.681, -22.47, 19.323], [-14.286, -17.317, 19.194], [-11.504, -17.994, 19.324], [-8.585, -19.013, 19.168], [-13.538, -20.324, 19.233], [-10.733, -10.207, 19.253], [-12.668, -12.335, 19.243], [-6.828, -7.832, 21.538], [-8.97, -9.894, 21.538], [-11.112, -11.955, 21.538], [-8.256, -12.779, 21.538], [-13.254, -14.016, 21.538], [-10.398, -14.84, 21.538], [-7.542, -15.665, 21.538], [-15.396, -16.077, 21.538], [-12.54, -16.902, 21.538], [-9.684, -17.726, 21.538], [-14.682, -18.963, 21.538], [-11.826, -19.787, 21.538], [-13.968, -21.848, 21.538], [-13.73, -15.665, 23.905], [-15.872, -17.726, 23.905], [-8.732, -14.428, 23.905], [-15.158, -20.612, 23.905], [-10.874, -16.489, 23.905], [-8.018, -17.314, 23.905], [-14.444, -12.779, 23.905], [-13.016, -18.551, 23.905], [-10.16, -19.375, 23.905], [-7.304, -9.481, 23.905], [-12.302, -21.436, 23.905], [-9.446, -11.543, 23.905], [-11.588, -13.604, 23.905]]}, "work_of_adhesion_is_capped": "The calculated work to part is larger than the metal's own work of cohesion, so the work of adhesion is the latter. The work to part is the interface's, and a margin of under about 0.1 J/m² doesn't settle which would break first.", "notes_on_the_results": {"known_limit": "The work to part is the strained film's, while the metal's surface energy is the unstrained one. The contact angle, the cap on the work of adhesion and any interface energy therefore mix the two, and may be biased where the strain changes the film's area by over 5%, as it does in this cell. The size of that bias wasn't calculated. ", "warnings": ["The first layer's atoms have moved sideways against one another by 0.5 Å in rms, so that layer has turned or rearranged under the rest of the film, and the results are for that structure. In PET-MAD this placing takes 1.92 J/m² to part, against a median of 1.92 for all 16."]}, "run_times": ["search of a film's placings with PET-MAD (148 atoms): 91 s on 16 vCPUs (Intel Xeon).", "r²SCAN+rVV10 relaxation of a slab, 5 runs (52 to 148 atoms): 89 to 696 s each on 16 vCPUs (AMD EPYC)."]}